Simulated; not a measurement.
{"formula": "Fr2AmF6", "space_group": "P-3m1", "property": "relaxed structure and formation energy", "method": {"name": "r²SCAN", "program": "dft", "known_error": "On compounds of Pa to Cm in our tests, with or without rVV10, it missed over 50 measured formation enthalpies by 0.07 to 0.08 eV per atom and 147 volumes by 2.2% on average."}, "notes": ["DFT took every step of the relaxation. No distortion of lower symmetry was looked for, except any that an order of spins or orbitals brings, so the crystal may be unstable against one.", "The values with spin–orbit coupling rest on a further run, with no atom moved and the spins started along c. All the others leave it out. With Pa to Cm we haven't tested the coupling's effect on the formation energy against measurement, and it can differ much between functionals and between programs.", "The hull is built from a list of measured and predicted phases of these elements, in the same method. Most of those were relaxed by a learned potential and then loosely by DFT, which in a few left the potential's cell as it was.", "The density takes Am's mass number as 243.", "Our list of phases has no other structure of this formula, so none was compared.", "Nearly all the compounds of Am and Fr from which the hull is built are copies of like elements' compounds, so a missing competing phase is likelier than usual.", "A partly filled 5f shell has several states in r²SCAN, and a calculation can end in one that is up to 0.1 eV per atom above the lowest, with another gap and another ranking of the magnetic orders. In our tests against measurement, r²SCAN bound trivalent americium too weakly, by about 0.8 eV for each Am atom, and tetravalent by 0.4. So it can make americium divalent where it really isn't.", "The moments on americium are the spins alone, without the orbital moment. In trivalent americium, the usual kind, the orbital moment cancels the spin, so americium may really have no moment.", "Francium and americium have no stable isotopes, so this crystal is radioactive.", "r²SCAN can choose the wrong magnetic order, or give one to a crystal that really has none."], "caution": "Some of these results are doubtful; see the notes after them.", "structure": {"cell": {"a": 6.727, "c": 4.988}, "sites": [["Fr", "2d", "1/3", "2/3", 0.2959], ["Am", "1a", 0, 0, 0], ["F", "6i", 0.1573, 0.8427, 0.7743]], "relaxed_in": "r²SCAN", "before_relaxation": {"source": "a guess, made by putting other elements into another crystal's structure, with its cell estimated from like compounds, by learned potentials and a fit to DFT's volumes", "left_out_as_compressed": true, "compared_with": "the relaxed cell, which is over 3% larger"}}, "values": {"formation_energy_eV_per_atom": -3.343, "energy_above_hull_meV_per_atom": 0, "band_gap_eV": 1.28, "gap_is_direct": false, "least_direct_gap_eV": 1.31, "density_g_per_cm3": 6.82, "volume_Å3_per_atom": 21.72, "magnetic_order": "ferromagnetic", "kind_of_order_is_decided_in_this_method": false, "net_moment_μB_per_formula_unit": 5.0, "formation_energy_with_spin_orbit_eV_per_atom": -3.391, "band_gap_with_spin_orbit_eV": 1.24, "dimensions_of_bonding": 3, "is_polar": false, "nearest_neighbours_Å": {"Am–F": 2.15, "Fr–F": 3.15}, "neighbours": {"Fr": "12 F (3 at 3.15, 3 at 3.31 and 6 at 3.38 Å) [FrF₁₂ anticuboctahedron]", "Am": "6 F at 2.15 Å [AmF₆ octahedron, angles 85 to 95°]", "F": "1 Am at 2.15 Å and 4 Fr (1 at 3.15, 1 at 3.31 and 2 at 3.38 Å)"}, "lowest_mixture_of_other_formulas": [{"formula": "Fr3AmF7", "space_group": "Cm", "share_of_atoms": 0.611, "formation_energy_eV_per_atom": -3.241, "structure_is_by_analogy": true}, {"formula": "FrAmF5", "space_group": "P2_1/c", "share_of_atoms": 0.389, "formation_energy_eV_per_atom": -3.442, "structure_is_by_analogy": true}], "energy_above_that_mixture_meV_per_atom": -24}, "notes_on_the_results": {"notes": ["The lowest orders that were compared lie within 1 meV per magnetic atom of each other, so in this method the crystal would order only below about 10 K, if at all, unless other pairs of spins couple more strongly.", "The formation energy is relative to bcc Fr (a calculated form, as the solid has never been made), distorted double hcp Am (antiferromagnetic in r²SCAN, unlike the real metal) and F₂ molecules.", "The relaxed crystal is itself among the listed phases, one built by analogy with a form of Cs₂PuF₆.", "The magnetic order is undecided, since the lowest states are too close to rank with confidence.", "A distortion to a lower symmetry strains the crystal by up to 1.2% and shifts atoms by up to 0.07 Å, which is averaged out in the structure that is given. Before that averaging, Am has 6 F (4 at 2.13 and 2 at 2.19 Å).", "The band gap is indirect, from A to M. Both edges of the gap belong to the majority spin. The least direct gap within one spin lies at a point near k = (0.19, 0.19, 0). r²SCAN puts the filled 5f levels of americium too high and the empty ones too low, so the real gap may be much wider than r²SCAN's, as it was by 1.5 to 2 eV in our tests of three dioxides. Here k is in the reciprocal axes of the conventional cell."]}, "run_times": {"relaxation_and_ground_state": ["r²SCAN single point, 12 runs (9 atoms, spin-polarised): from 16 s (150 k-points, light settings) to 90 s (384 k-points, light settings) on 4 vCPUs, summing to 8.9 min.", "r²SCAN single point, 13 runs (spin-polarised): from 10 s (18 atoms, 48 k-points, light settings) to 3.2 min (36 atoms, 96 k-points, light settings) on 16 vCPUs, summing to 11 min.", "r²SCAN relaxation, 4 runs (spin-polarised): from 42 s (9 atoms, 48 k-points, 8 steps) to 6.7 min (36 atoms, 18 k-points, 8 steps) on 16 vCPUs (Intel Xeon), summing to 11 min.", "r²SCAN single point with band energies, 2 runs (9 atoms, 192 k-points, spin-polarised): 26 s (bands at 55 k-points) and 32 s (bands at 113 k-points) on 16 vCPUs (Intel Xeon).", "r²SCAN single point with band energies (9 atoms, 36 k-points, bands at 14 k-points, spin-polarised): 44 s on 4 vCPUs (Intel Xeon).", "r²SCAN+SOC single point with band energies (9 atoms, 36 k-points, bands at 14 k-points): 76 s on 16 vCPUs (Intel Xeon).", "Together these used 6.9 vCPU-hours."]}}